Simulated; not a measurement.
{"formula": "Zr2CuAl", "space_group": "Amm2", "property": "plasma frequency and Fermi velocity", "method": {"name": "r²SCAN", "program": "The DFT code and BoltzTraP2 26.3.1", "known_error": "In our tests on 28 metals, its plasma frequencies missed the measured ones by 13% in the median and were mostly too high, most of all in the magnets Fe and FeSn, at 1.7 and 2.6 times the measured."}, "notes": ["BoltzTraP2 interpolated the bands from 478 irreducible k-points. The sums over the Fermi surface are at 300 K, without spin–orbit coupling. The plasma frequency is Drude's, unscreened. All electrons are taken to have one mean free path λ, which isn't calculated. Correlations that make electrons heavier are left out."], "caution": "The crystal's structure or ground state is in some doubt; see the notes after the results.", "structure": {"cell": {"a": 4.134, "b": 3.378, "c": 10.707}, "sites": [["Zr", "2a", 0, 0, 0], ["Zr", "2b", 0.5, 0, 0.3207], ["Cu", "2a", 0, 0, 0.7298], ["Al", "2b", 0.5, 0, 0.5947]], "relaxed_in": "r²SCAN", "starting_structure": "a calculated one from the Alexandria database"}, "values": {"plasma_frequency_eV": 3.7, "rms_fermi_velocity_1e5_m_per_s": 3.12, "resistivity_times_mean_free_path_1e-16_ohm_m2": 12.1, "lowest_plasma_frequency_eV": 2.59, "highest_plasma_frequency_eV": 4.68, "resistivity_times_mean_free_path_along_best_axis_1e-16_ohm_m2": 8.44, "resistivity_times_mean_free_path_along_worst_axis_1e-16_ohm_m2": 23.9}, "ground_state": {"method": "r²SCAN", "program": "dft", "energy_above_hull_meV_per_atom": 83, "magnetic_order": "none"}, "notes_on_the_results": {"notes": ["The plasma frequency is 4.68 eV along b, 3.52 along a and 2.59 along c, with a root mean square of 3.70. On their own k-mesh, these sums have 1.01 states per eV and atom at the Fermi level.", "The resistivity times λ is 8.44 × 10⁻¹⁶ Ω m² along b, 11.5 along a and 23.9 along c, with a harmonic mean of 12.1.", "The remaining notes are on the crystal's structure and ground state.", "Another structure of this formula, one from Alexandria in space group P4/mmm, lies 19 meV per atom below the crystal."]}, "run_times": {"this_property": ["r²SCAN single point with band energies, 3 runs (4 atoms, 576 k-points): from 21 s (bands at 192 k-points) to 38 s (bands at 320 k-points) on 4 vCPUs (Intel Xeon), summing to 92 s.", "BoltzTraP2, band interpolation and Boltzmann transport, 2 runs (4 atoms, 4 bands): 5 s (192 irreducible k-points) and 6 s (478 irreducible k-points) on 4 vCPUs (AMD EPYC).", "Together these used 6.9 vCPU-minutes."]}}